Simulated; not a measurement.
{"what": "The least recoil energy that knocks S off a surface, as in sputtering and in the ion step of plasma atomic layer etching", "surface": "bare Cu(111), then modified (added S: 1 in the cell, or 1.5 per nm²)", "kick": "It's given to the S atom, along the outward normal.", "series": "Other records change the material, its ending, the modifier, its coverage, the kicked atoms or the angle.", "method": "Born–Oppenheimer molecular dynamics in plane-wave PAW DFT, with r²SCAN in VASP, a cutoff of 400 eV and no dipole correction. It has a shifted 2×2 mesh, Gaussian smearing of 0.2 eV, whose free energy it follows, and the PAW files Cu and S.", "search": "The kicked atoms are given one common velocity, and the rest start still, at 0 K. Velocity Verlet moves them on VASP's forces, with no thermostat and a time step that keeps each move under about 0.1 Å. As bonds stretch, the electrons are solved again from spin-polarised starts, and a lower state is taken. A trial near the threshold then goes back to about where that state became the lower. The energy that it still gains is added to the outward motion of the kicked atoms and their ligands. A trial ends once the leading atom has turned back, or has come clear, with whatever it carries, by 2.5 Å more than the covalent radii's sum and at least 4 Å, or by 0.8 Å less once it's over the whole slab and pulled by under 0.2 eV/Å. One that does neither in 1.6 ps or 700 steps, or that nears the slab's next image, counts as not leaving. One that is clear counts as leaving if it has energy to spare. That is its kinetic energy along the normal, less the binding that remains and the numerical drift of the total energy, of which a hot molecule, or one with atoms that weren't kicked, is charged only its rise's share. The binding comes from the slab and the fragment calculated apart, each neutral and as it stands. Kicks are tried until one that takes it off and one that doesn't lie within 6%. That assumes that a stronger kick never does less, which can fail where the atom runs into others or can take them with it. Where that seemed likely, a weaker kick was tried too.", "limits": "This is one site and one direction, and counts only the first flight. What leaves is taken to be neutral, and the electrons stay in their lowest state that was found. Their total spin is free to change, which a real flight may be too quick for, and would then cost more. There are no vibrations, which would spread the threshold, and no spin–orbit coupling, which would lower it for a heavy open-shell atom. It isn't the ion energy at which sputtering begins, since an ion passes on only part of its energy, and that has to be turned outwards.", "check_against_measurements": "Three thresholds in r²SCAN were checked against electron-beam damage. A threshold's largest part is the energy to free an atom, which was checked by 24 elements' cohesive energies, without zero-point or spin–orbit terms. In r²SCAN those are a mean of 0.36 eV (6%) off, and the differences between elements 0.51 eV (25%), of which 94% have the right sign. The three thresholds meet the marks that were set beforehand, but those differences miss theirs, of 20%, so a comparison between elemental solids is rough. Its bonds to other elements weren't checked.", "slab": "Cu₆₀S, over 66 Å². The slab was cut from the bulk crystal, with 5 atomic layers. The lowest 2 are held at the bulk's places. The modified layer is the lowest, in r²SCAN+rVV10 in our DFT code, of those that learned potentials proposed after 6,659 trial structures. A plasma leaves a layer that is less ordered, and often thicker. Its lattice is r²SCAN+rVV10's, from our DFT code. Its free atoms were relaxed in r²SCAN in VASP, to a largest force of 0.03 eV/Å.", "threshold_in_r²SCAN": {"eV": 4.87, "between_eV": [4.744, 5.005], "found": "as the middle of those two kicks, to within 2.7%", "the_S_leaves_just_above_it_as": "S", "ratio_to_the_frozen_removal_energy": 1.06}, "the_kicked_atoms": {"about": "In r²SCAN, before the kick. Bonds are judged by distance, up to 1.25 times the covalent radii's sum, but none is counted between a compound's cations, and only one for an H on a non-metal. Bader's charges scatter by about 0.1 e between like atoms.", "kicked_mass_Da": 32.1, "depth_of_the_S_under_the_highest_atom_Å": 0.0, "bonds_to_the_rest_Å": {"S–Cu": [2.21, 2.21, 2.22]}, "Bader_charges_e": {"the_kicked_S": -0.6, "mean_of_the_atoms_that_hold_it": {"Cu": 0.12}}}, "frozen_removal_energy": {"about": "The energy to take the kicked atoms far away with every atom frozen, theirs and the slab's, as single points on the r²SCAN structure. The slab and the free atoms are each neutral, and each the lowest that a few starting spins led to. The other methods start from r²SCAN's electronic states, and only rVV10 has long-range dispersion. Nothing relaxes, so it's more than a desorption energy.", "eV": {"r²SCAN": 4.59, "r²SCAN+rVV10": 4.76, "PBEsol": 4.99, "RPBE": 3.94}, "the_methods": "agree that it costs energy", "spread_eV": 1.05, "spread_%_of_r²SCAN's": 23.0, "moments_in_r²SCAN_μB": {"free S": 2, "the slab that is left": 0.0}}, "trials_in_r²SCAN": [{"kick_eV": 4.744, "outcome": "the S turned back", "after_fs": 194, "steps_calculated": 56, "highest_rise_Å": 2.47, "gained_by_changes_of_spin_state_eV": 0.01, "drift_of_the_total_energy_%_of_the_kick": 0.0}, {"kick_eV": 5.005, "outcome": "S leaves", "after_fs": 110, "steps_calculated": 36, "highest_rise_Å": 2.72, "kinetic_energy_along_the_normal_eV": 0.21, "binding_that_remains_eV": 0.14, "spare_eV": 0.08, "gained_by_changes_of_spin_state_eV": 0.07, "drift_of_the_total_energy_%_of_the_kick": -0.3}, {"kick_eV": 6.726, "outcome": "S leaves", "after_fs": 62, "steps_calculated": 33, "highest_rise_Å": 2.76, "kinetic_energy_along_the_normal_eV": 2.04, "binding_that_remains_eV": 0.13, "spare_eV": 1.97, "gained_by_changes_of_spin_state_eV": 0.02, "drift_of_the_total_energy_%_of_the_kick": -0.9}], "the_slowest_flight_that_left": {"about": "In r²SCAN, after the kick of 5.005 eV. The rise, the kinetic energy and the pull are along the normal, for the centre of mass of the kicked atoms with any ligands that hung on them, less any that have broken away. Their moment is that within the PAW spheres, which hold only part of it.", "columns": ["fs", "rise_Å", "kinetic_energy_eV", "the_cell's_potential_energy_eV", "pull_back_eV_per_Å", "moment_μB"], "rows": [[9.82, 0.52, 3.94, 1.05, 3.22, 0.0], [22.25, 1.04, 2.18, 2.71, 3.16, 0.0], [39.49, 1.57, 1.12, 3.65, 1.48, 0.7], [63.18, 2.08, 0.53, 4.29, 0.86, 0.91], [92.91, 2.52, 0.26, 4.66, 0.37, 0.98]], "hardest_pull_eV_per_Å": 3.43, "at_a_rise_of_Å": 0.69, "as_S_comes_clear": {"angle_from_the_normal_deg": 3, "kinetic_energy_of_its_sideways_motion_eV": 0.0, "kinetic_energy_of_the_slab_eV": 0.12, "largest_move_of_an_atom_of_the_slab_Å": 0.25}}, "least_energy_of_a_particle_that_could_give_the_kick": {"about": "By the kinematics of one elastic head-on collision, from the r²SCAN threshold. They hold only for one direct hit from behind the atom, as by an electron that has crossed a thin foil, and aren't thresholds for a plasma's ions.", "an_ion_eV": {"He": 12.4, "Ne": 5.14, "Ar": 4.93, "Kr": 6.09, "Xe": 7.73}, "an_electron_keV": 66.8}, "tests_of_the_method": {"The frozen removal energy in r²SCAN on a shifted 4×4 mesh": {"eV": 4.58, "difference_eV": -0.01, "difference_%": -0.2}}, "structure": {"about": "In Å, with atoms counted from 0.", "cell": [[8.721, 0.0, 0.0], [-4.36, 7.553, 0.0], [0.0, 0.0, 23.8]], "symbols": ["Cu", "Cu", "Cu", "Cu", "Cu", "Cu", "Cu", "Cu", "Cu", "Cu", "Cu", "Cu", "Cu", "Cu", "Cu", "Cu", "Cu", "Cu", "Cu", "Cu", "Cu", "Cu", "Cu", "Cu", "Cu", "Cu", "Cu", "Cu", "Cu", "Cu", "Cu", "Cu", "Cu", "Cu", "Cu", "Cu", "Cu", "Cu", "Cu", "Cu", "Cu", "Cu", "Cu", "Cu", "Cu", "Cu", "Cu", "Cu", "Cu", "Cu", "Cu", "Cu", "Cu", "Cu", "Cu", "Cu", "Cu", "Cu", "Cu", "Cu", "S"], "positions": [[-1.454, 2.518, 2.0], [-1.454, 5.035, 2.0], [-3.634, 6.294, 2.0], [0.727, 1.259, 2.0], [0.727, 3.776, 2.0], [2.907, 0.0, 2.0], [2.907, 2.518, 2.0], [2.907, 5.035, 2.0], [0.727, 6.294, 2.0], [5.087, 1.259, 2.0], [5.087, 3.776, 2.0], [7.267, 0.0, 2.0], [-0.727, 1.259, 4.056], [-0.727, 3.776, 4.056], [-2.907, 5.035, 4.056], [1.454, 0.0, 4.056], [1.454, 2.518, 4.056], [-0.727, 6.294, 4.056], [3.634, 1.259, 4.056], [3.634, 3.776, 4.056], [1.454, 5.035, 4.056], [5.814, 0.0, 4.056], [5.814, 2.518, 4.056], [3.634, 6.294, 4.056], [0.003, 0.005, 6.128], [0.001, 2.517, 6.129], [-2.187, 3.776, 6.13], [-2.179, 6.294, 6.129], [2.179, 1.26, 6.129], [0.005, 5.03, 6.126], [4.364, -0.006, 6.13], [4.354, 2.519, 6.126], [2.179, 3.774, 6.136], [2.179, 6.289, 6.127], [6.541, 1.26, 6.129], [4.357, 5.031, 6.127], [-3.638, 6.286, 8.157], [0.734, 1.272, 8.211], [-1.445, 2.523, 8.179], [-1.446, 5.033, 8.167], [2.908, 0.01, 8.179], [0.737, 3.775, 8.213], [0.733, 6.278, 8.211], [5.082, 1.265, 8.167], [2.901, 2.526, 8.213], [2.901, 5.025, 8.21], [7.263, -0.007, 8.157], [5.071, 3.774, 8.211], [-2.891, 5.037, 10.211], [1.449, -0.026, 10.211], [-0.747, 1.242, 10.211], [-0.74, 3.776, 10.217], [-0.742, 6.301, 10.215], [1.413, 2.448, 10.311], [1.413, 5.097, 10.318], [5.808, 0.015, 10.211], [3.64, 1.247, 10.217], [3.708, 3.772, 10.318], [3.639, 6.303, 10.211], [5.827, 2.508, 10.215], [2.177, 3.772, 11.915]], "held_atoms": [0, 1, 2, 3, 4, 5, 6, 7, 8, 9, 10, 11, 12, 13, 14, 15, 16, 17, 18, 19, 20, 21, 22, 23], "kicked_atoms": [60], "direction_of_the_kick": [0, 0, 1], "moves_of_over_0.2_Å_by_the_end_of_the_trial_at_5.005_eV": {"Cu 53": [0.06, 0.1, 0.18], "Cu 54": [0.06, -0.11, 0.22], "Cu 57": [-0.13, -0.01, 0.21], "S 60": [0.01, 0.03, 2.72]}}, "run_times": ["r²SCAN relaxation in VASP (61 atoms): 1,314 s on 32 vCPUs (AMD EPYC).", "single point in VASP (r²SCAN), 6 runs (60 to 61 atoms): 354 to 1,301 s each on 32 vCPUs (AMD EPYC, Intel Xeon).", "single points of a free atom or molecule in VASP, in several spin states (r²SCAN) (1 atoms): 117 s on 16 vCPUs (AMD EPYC).", "a leg of a r²SCAN trajectory in VASP, 7 runs (61 atoms): 2,792 to 5,049 s each on 32 vCPUs (AMD EPYC, Intel Xeon).", "single points in VASP (r²SCAN, r²SCAN+rVV10, PBEsol, RPBE), 2 runs (60 to 61 atoms): 409 to 410 s each on 32 vCPUs (AMD EPYC, Intel Xeon).", "single points of a free atom or molecule in VASP, in several spin states (r²SCAN, r²SCAN+rVV10, PBEsol, RPBE) (1 atoms): 101 s on 16 vCPUs (AMD EPYC).", "r²SCAN single point in VASP, with Bader's charges by critic2 (61 atoms): 257 s on 32 vCPUs (AMD EPYC)."]}